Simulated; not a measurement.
{"formula": "VO2F", "space_group": "Cc", "property": "orbital make-up of the electronic states", "method": {"name": "r²SCAN, with Löwdin's projections of the states", "program": "our DFT code", "known_error": "In our tests on 61 crystals, our DFT code and VASP agreed within 0.05 eV on a centre and 1 point on a share nine times in ten, but another choice of orbitals often changes a share by 10 to 60% of itself, and typically moves a centre by 0.1 eV, or by 0.3 for an early metal's d and 0.7 for a metal's p."}, "notes": ["Our DFT code projects the states on free atoms' orbitals, made orthogonal by Löwdin's method, and our own script averages over energy, so counts and shares are approximate.", "A shell's centre is the mean energy of the middle 80% of its filled states, over all its element's atoms, and its marks are the means around their 10% and 90% points. Its count includes its share of the bonds, so a formally empty shell has one too.", "What a shell has below the lowest energy that is counted, as in the 2s bands of N, O and F, is left out, so its count can be short.", "Energies are from the valence-band top, and states are counted down to −12 eV. A shell may have gaps between its marks, so its centre is a mean and needn't be a level. Weight in a distant band can pull a mark far out, and the centre too.", "The shares of the highest filled and the lowest empty state are means over any states that are degenerate with them. Those within 0.3 eV can differ, since a flatter band nearby can outweigh that state.", "The rest of the states lies in shells that aren't named, such as most elements' outer s, or in no orbital, as between the atoms. Most metals' empty p shells aren't projected on, so their neighbours' counts and shares take in part of that weight.", "The remaining notes are on the crystal's structure and ground state.", "In our tests on thirteen oxides of pentavalent V, the gap in r²SCAN was from 13% narrower than the measured one to 30% wider, and more often wider."], "caution": "The crystal's structure or ground state is in some doubt; see the notes after the results.", "structure": {"cell": {"a": 17.428, "b": 5.133, "c": 7.384, "beta": 115.52}, "sites": [["V", "4a", 0, 0.0055, 0], ["V", "4a", 0.1668, 0.4562, 0.1582], ["V", "4a", 0.3336, 0.0397, 0.8312], ["O", "4a", 0.0091, 0.0838, 0.2179], ["O", "4a", 0.0957, 0.2394, 0.0161], ["O", "4a", 0.1716, 0.4098, 0.3778], ["O", "4a", 0.2543, 0.244, 0.7541], ["O", "4a", 0.3416, 0.0632, 0.5482], ["O", "4a", 0.422, 0.2781, 0.9224], ["F", "4a", 0.089, 0.2559, 0.5936], ["F", "4a", 0.2644, 0.2666, 0.185], ["F", "4a", 0.4322, 0.2272, 0.3511]], "relaxed_in": "r²SCAN", "starting_structure": "a calculated one from the Materials Project"}, "values": {"filled_shells": {"V 3d": {"electrons_per_atom": 2.8, "centre_eV": -3.48, "lower_mark_eV": -5.2, "upper_mark_eV": -1.5}, "O 2p": {"electrons_per_atom": 4.6, "centre_eV": -2.33, "lower_mark_eV": -4.6, "upper_mark_eV": -0.5}, "F 2p": {"electrons_per_atom": 5.5, "centre_eV": -3.89, "lower_mark_eV": -5.7, "upper_mark_eV": -1.7}}, "shares_within_0.3_eV_of_the_valence_band_top_percent": {"O 2p": 94, "V 3d": 3, "F 2p": 3, "the rest": 1}, "shares_within_0.3_eV_of_the_conduction_band_bottom_percent": {"V 3d": 79, "O 2p": 14, "F 2p": 5, "the rest": 2}, "shares_of_the_highest_filled_state_percent": {"O 2p": 95, "V 3d": 2, "F 2p": 2, "the rest": 1}, "shares_of_the_lowest_empty_state_percent": {"V 3d": 81, "O 2p": 14, "F 2p": 4, "the rest": 2}}, "ground_state": {"method": "r²SCAN", "program": "our DFT code", "energy_above_hull_meV_per_atom": 32, "magnetic_order": "none"}, "notes_on_the_results": {"notes": ["The remaining notes are on the crystal's structure and ground state.", "Another structure of this formula, one from the Materials Project in space group Cc too but with its atoms arranged differently, lies 29 meV per atom below the crystal."]}, "run_times": {"this_property": ["Our DFT code, r²SCAN single point with density of states (24 atoms, 100 k-points, 1,296-point k-mesh for the density of states): 3.8 min on 16 vCPUs (Intel Xeon)."]}}